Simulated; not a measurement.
{"formula": "Rb2AuBrF8", "space_group": "Immm", "property": "effective masses", "method": {"name": "r²SCAN without spin–orbit coupling or phonons, as the bare bands' conductivity masses, averaged over each edge's carriers at 300 K", "program": "The DFT code and BoltzTraP2 26.3.1"}, "notes": ["A carrier's mass is the harmonic mean over directions.", "The distance to the next band is the least at one k-point, among the states within 0.1 eV of the edge.", "A density-of-states mass gives the effective density of states at 300 K, and can lie under the conductivity mass where a band isn't parabolic.", "Spin–orbit coupling on its heavy atoms can change the masses markedly.", "Values are capped at 50 mₑ. A heavier mass is only rough, and the interpolation's noise can make it far too light.", "Coordinates of k are in the reciprocal axes of the conventional cell.", "The remaining notes are on the crystal's structure and ground state.", "In our tests on compounds of Rh, Ir, Pd, Pt or Au with oxygen or a halogen, the gap in r²SCAN was typically 30 to 50% narrower than HSE06's, which may itself be too wide."], "caution": "Some of these results are doubtful; see the notes after them.", "values": {"electron_mass_mₑ": "over 50", "electron_masses_by_direction_mₑ": {"along b": "over 50", "along a": "over 50", "along c": "over 50"}, "electron_density_of_states_mass_mₑ": 38, "effective_density_of_conduction_states_at_300_K_per_cm3": 5.8e+21, "conduction_bottom_at": "zone-boundary point k = (0, 0.5, 0.5)", "distance_to_the_next_conduction_band_eV": 1.21, "hole_mass_mₑ": 5.1, "hole_masses_by_direction_mₑ": {"along b": 3.0, "along a": 4.0, "along c": "over 50"}, "hole_density_of_states_mass_mₑ": 7.7, "effective_density_of_valence_states_at_300_K_per_cm3": 5.4e+20, "valence_top_at": "zone-boundary point k = (0.5, 0, 0.5)", "distance_to_the_next_valence_band_eV": 0.54}, "structure": {"cell": {"a": 5.211, "b": 6.55, "c": 12.056}, "sites": [["Rb", "4i", 0, 0, 0.2177], ["Au", "2b", 0, 0.5, 0.5], ["Br", "2d", 0.5, 0, 0.5], ["F", "4g", 0, 0.2079, 0], ["F", "4j", 0.5, 0, 0.3407], ["F", "8l", 0, 0.2971, 0.3834]], "relaxed_in": "r²SCAN", "starting_structure": "a calculated one, made by putting other elements into a structure from the Materials Project or the Crystallography Open Database and relaxing it with the learned potential PET-OMat"}, "ground_state": {"method": "r²SCAN", "program": "dft", "energy_above_hull_meV_per_atom": 2, "magnetic_order": "none"}, "notes_on_the_results": {"notes": ["Electrons, whose edge lies at the zone-boundary point k = (0, 0.5, 0.5): 80 mₑ along b, 2100 along a and 3000 along c, with a harmonic mean of 220. Their density-of-states mass, with all bands and valleys, is 37.7 mₑ. At the edge's own wavevector, the next band lies 1.31 eV higher. Among the states within 0.1 eV of the edge, that vertical distance falls to about 1.21 eV.", "Holes, whose edge lies at the zone-boundary point k = (0.5, 0, 0.5): 3.03 mₑ along b, 3.98 along a and 680 along c, with a harmonic mean of 5.15. Their density-of-states mass, with all bands and valleys, is 7.74 mₑ. At the edge's own wavevector, the next band lies 0.71 eV lower. Among the states within 0.1 eV of the edge, that vertical distance falls to about 0.54 eV."], "on_the_method": {"known_error": "We have no test on bands as narrow as its electrons' and holes', whose masses depend strongly on the functional, and whose real carriers often hop as small polarons."}}, "run_times": {"this_property": ["r²SCAN single point with band energies, 2 runs (12 atoms, 48 k-points): 8 s (bands at 1 k-point) and 13 s (bands at 54 k-points) on 4 vCPUs (Intel Xeon).", "r²SCAN single point with band energies, 3 runs (12 atoms, 48 k-points): from 14 s (bands at 221 k-points) to 19 s (bands at 320 k-points) on 16 vCPUs (Intel Xeon), summing to 52 s.", "BoltzTraP2, band interpolation and Boltzmann transport (12 atoms, 2 bands, 235 irreducible k-points): 2 s on 4 vCPUs (AMD EPYC).", "Together these used 15 vCPU-minutes."]}}